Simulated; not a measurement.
{"formula": "SrTa2O6", "space_group": "Pnma", "property": "relaxed structure and ground state", "method": {"name": "PBE", "program": "dft", "in_general": "The crystal is relaxed with density functional theory in a plane-wave PAW code, using PBE, a GGA functional, with spin. DFT starts from a learned potential's guess (PET-MAD or PET-OMat) where that lies near the starting structure, and from the starting structure too where the guess goes far. A few collinear magnetic orders are tried wherever a moment survives, and the relaxation keeps the starting symmetry unless such an order lowers it. All this is at 0 K, for perfectly ordered crystals, without zero-point energy, spin–orbit coupling, a Hubbard U or long-range dispersion forces."}, "values": {"volume_Å3_per_atom": 13.52, "density_g_per_cm3": 7.44, "formation_energy_eV_per_atom": -3.022, "band_gap_eV": 3.31, "least_direct_gap_eV": 3.31, "magnetic_order": "none"}, "structure": {"cell": {"a": 11.16, "b": 7.698, "c": 5.666}, "sites": [["Sr", "4c", 0.0401, 0.25, 0.0384], ["Ta", "8d", 0.1422, 0.5044, 0.5339], ["O", "4c", 0.1454, 0.25, 0.4701], ["O", "4c", 0.3704, 0.25, 0.1366], ["O", "8d", 0.0238, 0.5333, 0.281], ["O", "8d", 0.2147, 0.0482, 0.8565]], "relaxed_in": "PBE", "starting_structure": "a measured one from the Crystallography Open Database", "before_relaxation": {"space_group": "Pnma", "cell": {"a": 11.013, "b": 7.632, "c": 5.621}, "sites": [["Sr", "4c", 0.0387, 0.25, 0.0377], ["Ta", "8d", 0.1426, 0.5042, 0.5362], ["O", "4c", 0.143, 0.25, 0.469], ["O", "4c", 0.371, 0.25, 0.141], ["O", "8d", 0.025, 0.533, 0.28], ["O", "8d", 0.215, 0.049, 0.859]]}}, "measured": ["Measured at an unlisted temperature: a = 11.013 Å, b = 7.632 Å and c = 5.621 Å (Zhurnal Neorganicheskoi Khimii 38, 1071, 1993; COD 1534928). The relaxed volume is 3.0% larger. In the measured cell, the relaxed fractional coordinates put every atom within 0.03 Å of its measured place."], "notes_on_the_results": {"notes": ["Relaxed SrTa₂O₆: space group Pnma, 36 atoms in the primitive cell, 13.52 Å³ per atom, 7.44 g/cm³", "Neighbours: Sr has 8 O at 2.56 to 2.71 Å [1 more O at 3.43 Å]. Ta has 6 O at 1.92 to 2.15 Å [TaO₆ octahedron, uneven bonds, angles 78 to 100°]. O1 has 2 Ta at 1.99 Å (159° apart) and 1 Sr at 2.71 Å. O2 has 2 Ta at 1.98 Å (145° apart) and 1 Sr at 2.64 Å. O3 has 2 Ta at 1.96 and 2.15 Å (102° apart) and 2 Sr at 2.56 and 2.58 Å. O4 has 2 Ta at 1.92 and 2.04 Å (140° apart) and 1 Sr at 2.70 Å. The shortest Ta–Ta distance is 3.20 Å, Sr–Ta 3.61 Å and Sr–Sr 3.98 Å.", "Formation energy: −3.022 eV per atom, from fcc Sr (space group Fm-3m), bcc Ta (space group Im-3m) and O₂ molecules.", "Magnetism: no moments survive from a start with parallel spins.", "Band gap (PBE): 3.31 eV, direct, at Γ."]}, "run_times": {"this_calculation": ["The learned potential PET-MAD, first guess at the structure, which DFT may not use (36 atoms): 10 s on 4 vCPUs (AMD EPYC).", "PBE single point, 2 runs (36 atoms): 41 s (80 k-points) and 46 s (24 k-points, spin-polarised) on 4 vCPUs (AMD EPYC).", "PBE relaxation (36 atoms, 24 k-points, 6 steps): 15 s on 16 vCPUs (Intel Xeon).", "PBE single point with band energies (36 atoms, 16 k-points, bands at 58 k-points): 16 s on 16 vCPUs (AMD EPYC).", "PBE single point with band energies (36 atoms, 16 k-points, bands at 4 k-points): 14 s on 4 vCPUs (AMD EPYC).", "Together these used 16 vCPU-minutes."]}}